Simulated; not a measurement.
{"property": "core-level binding energies and their shifts (XPS)", "surface": "hydroxylated monoclinic HfO₂(001), with 7.6 bridging OH per nm²", "species": "SiCl4 (silicon tetrachloride), adsorbed whole. Its Si is bonded to 1 O of the surface; 2 of its Cl are each bonded to 1 Hf of the surface. It accepts 2 hydrogen bonds.", "structure_from": "r²SCAN+rVV10 in our DFT code relaxed it, after a search with a learned potential. It's the lowest structure found in which the adsorbate stays whole, and its reactions, which may lead lower, weren't searched for. In that functional it lies at -1.70 eV from the clean slab and the free adsorbate.", "series": ["Core levels after adsorption of the methylchlorosilanes on hydroxylated monoclinic HfO₂(001), with 7.6 bridging OH per nm², changing the number of Cl", "Core levels after adsorption of the compounds SiX4 on hydroxylated monoclinic HfO₂(001), with 7.6 bridging OH per nm², changing the ligands", "Core levels after adsorption of the compounds MCl4 on hydroxylated monoclinic HfO₂(001), with 7.6 bridging OH per nm², changing the central atom M", "Core levels after adsorption of SiCl4 on hydroxylated HfO₂, changing its form and face", "Core levels after adsorption of SiCl4 on monoclinic HfO₂(001), changing how the surface is ended"], "slab": "The slab was cut from the bulk crystal, with 4 trilayers, of which the lowest is held. Water was split on it, at places that were sought with the learned potential PET-MAD and ranked in r²SCAN+rVV10. Its back has the same ending, which is held too. Here its cell has 16 H, 72 O, 32 Hf, Si and 4 Cl in all, on 1.06 nm², which makes 0.95 of the added species per nm².", "definition": "A binding energy is the energy that takes one electron out of that atom's core shell, with the other electrons relaxed and the nuclei held, as in the main line of an X-ray photoelectron spectrum (XPS). It counts from the clean face's vacuum level, with the substrate's own lines held where they are on the clean face, as spectra are aligned in practice. A measured spectrum counts from the sample's Fermi level, and so lies several eV lower, so it's the distances between the lines here, the substrate's included, that compare with one. A shift is this line less the other, so that a positive one is a higher binding energy. Its initial-state part is the change in the depth of the shell's Kohn–Sham level without a hole, and its final-state part is the rest, which is negative where the hole is better screened. Satellites, multiplets and vibrations are left out.", "method": "Plane-wave PAW DFT in VASP 6.6.1, in r²SCAN, HSE06 and PBEsol, all on that one structure, with a cutoff of 450 eV, real-space projectors, Gaussian smearing of 0.05 eV, the Γ point, and the Coulomb kernel cut off across the vacuum. The PAW files are H, O, Hf_sv_GW, Si_GW and Cl_GW. Each energy is the difference of two self-consistent total energies, with and without the hole (ΔSCF). The hole is spherical and has no spin, and the rest of the core is frozen. The runs have no spin. The electron leaves the slab. Our own classical correction turns the thin slab, with a hole in every cell, into a thick solid with one hole. It treats the hole as a charge in a layered dielectric (after Komsa and Pasquarello, Phys. Rev. Lett. 110, 095505, 2013), whose permittivity is the slab's own answer to a field in r²SCAN. With a hole the bands' fillings are held, with few or no empty bands, so VASP's warnings of too few bands and of their order are expected. The energy is minimised until a step gains under 3 meV, or for at most 16 steps (twice, if those still gain over 30), in PBEsol from the ground state's orbitals, and then in each other functional from the last one's. That aims at the state which grows out of the ground state, though where the hole pulls an empty level down, electrons can drift into it. Charges are Bader's, from critic2, and count the hole's own. They're only a rough guide to a shift, since a hole makes its atom's basin swell, and the border between two atoms of one element moves easily. So a species' gain of Bader electrons overstates what the hole draws from the slab, most of all where its atom is bonded to the surface. A bond here is a distance within about 0.4 Å of the sum of two covalent radii.", "scale": "The calculation gives only differences, so each functional is made to match one measured line of each element, which no shift depends on: Si 2p3/2 at 107.1 eV in SiH4 gas (our estimate from the 107.3 eV that Ozaki et al., 2016 give for Si 2p, which we take for the doublet's centre); Cl 2p3/2 at 207.39 eV in HCl gas (as given by Beach, 1985); Hf 4f7/2 at 14.2 eV from the Fermi level in hafnium (as given by the X-Ray Data Booklet), with HSE06 made to match r²SCAN on HfCl4 gas instead; O 1s at 539.9 eV in H2O gas (as given by Ozaki et al., 2016). ", "known_errors": "Our lab check was on OH, water and small molecules on oxides, half of them on TiO₂. r²SCAN missed 14 measured shifts between two lines of one element in one sample by 0.30 eV on average, or 11% of their mean size (HSE06 by 0.31 eV and PBEsol by 0.29 eV), and by 1.1 at most, and had the right sign in 14 of the 14 of 0.2 eV or more. It missed 4 distances between lines of unlike elements by 0.34 eV on average, or 0.16% (HSE06 by 0.26 eV and PBEsol by 0.53 eV), and by 0.5 at most. That met our own marks. It had no case like this one, with such a species on this sort of substrate, so these values' errors may be larger. A transition metal's own line in a compound is less sure: r²SCAN missed 6 measured shifts of Ti, Cr, Fe and Co between gases by 0.45 eV on average, or 18% (HSE06 by 0.30 eV). The scale of Hf is set in a metallic crystal, and carries over to other materials less well. On such scales r²SCAN's binding energies of gases were off from measurements by -0.1 to +0.1 eV for Sn, -1.2 to -0.3 eV for Ti, -1.1 to -0.3 eV for Cr, +0.3 to +0.4 eV for Fe and +0.2 to +0.9 eV for Co (at most 0.3%), and no other element was tested. A distance between such a line and another element's has that error too, and shifts between like compounds should be surer. On the molecules by which we chose the PAW files, r²SCAN's shifts differed on average from those of all-electron PySCF, whose whole core relaxes, by 0.18 eV for Si (7%; 6 molecules; 0.11 eV in the final-state part alone), 0.09 eV for Cl (3%; 7 molecules; 0.03 eV in the final-state part alone), 0.04 eV for Hf (2%; 3 molecules; 0.25 eV in the final-state part alone) and 0.03 eV for O (2%; 8 molecules; 0.05 eV in the final-state part alone). In tests on a few insulators and semiconductors, a line moved by 0.03 eV on average and 0.16 at most with the holes twice as far apart, at the same coverage (21 holes, in PBEsol); by 0.03 eV on average and 0.10 at most with a thicker slab (9 holes, in PBEsol); by 0.01 eV on average and 0.08 at most with a finer k-mesh (15 holes, in PBEsol); by 0.03 eV on average and 0.13 at most with a cutoff of 600 eV and exact projectors (9 holes, in r²SCAN). Between our thin slabs of one compound, the distance of the substrate's own lines from each other varies by up to about 0.4 eV (0.7 in SrTiO₃). No shift of a surface species from a free molecule was checked against measurements, and such a one also has the error of the face's vacuum level. The lines are for this coverage, and include the field of the species in the other cells. In three PBEsol tests outside metals, a quarter of the coverage moved a line by 0.14 to 0.37 eV, or 14 to 27% of the species' change to the vacuum level. A line also depends on its structure: bonds 0.02 Å shorter moved one molecule's Hf 4f by 0.22 eV.", "substrate": {"about": "Its own lines are of a hole on one atom near the clean slab's middle, which is only 5 Å under its outermost atoms, moved by their initial-state shifts to the mean of that element's atoms there.", "binding_energy_eV": {"Hf 4f7/2": {"r²SCAN": 21.39, "HSE06": 21.39, "PBEsol": 21.0}, "O 1s": {"r²SCAN": 535.3, "HSE06": 535.31, "PBEsol": 535.4}}, "standard_deviation_of_those_atoms'_levels_in_r²SCAN_eV": {"Hf": 0.03, "O": 0.16}, "electronic_permittivity_in_the_slab's_middle_in_r²SCAN": 4.3, "change_of_the_vacuum_level_from_the_clean_face's_in_r²SCAN_eV": 0.43}, "lines": [{"line": "Si 2p3/2", "atom": "Si1", "which_is": "Si in SiCl4, bonded to 4 Cl, and to O of the surface", "atoms_like_it_with_itself": 1, "bond_lengths_ang": {"Cl": [2.06, 2.06, 2.28, 2.35], "surface O": [1.64]}, "height_over_the_clean_face's_outermost_heavy_atom_ang": 1.5, "binding_energy_eV": {"r²SCAN": 108.61, "HSE06": 108.75, "PBEsol": 108.35}, "shifts": [{"from": "free SiCl4's Si bonded to 4 Cl", "eV": {"r²SCAN": -1.59, "HSE06": -1.53, "PBEsol": -1.63}, "initial-state_part_in_r²SCAN_eV": -0.31, "final-state_part_in_r²SCAN_eV": -1.28}], "in_r²SCAN": {"bader_charge_without_and_with_the_hole_e": [2.93, 2.39], "species'_gain_of_bader_electrons_with_the_hole": 0.31, "correction_for_the_hole's_images_already_included_eV": 3.43}}, {"line": "Cl 2p3/2", "atom": "Cl2", "which_is": "Cl in SiCl4, bonded to Si, and to Hf of the surface", "atoms_like_it_with_itself": 2, "bond_lengths_ang": {"Si": [2.35], "surface Hf": [2.83]}, "hydrogen_bonds": ["accepted from O, 2.46 Å from the H"], "height_over_the_clean_face's_outermost_heavy_atom_ang": 1.3, "binding_energy_eV": {"r²SCAN": 203.93, "HSE06": 203.94, "PBEsol": 203.96}, "shifts": [{"from": "free SiCl4's Cl bonded to Si", "eV": {"r²SCAN": -2.78, "HSE06": -2.78, "PBEsol": -2.74}, "initial-state_part_in_r²SCAN_eV": -1.16, "final-state_part_in_r²SCAN_eV": -1.62}], "in_r²SCAN": {"bader_charge_without_and_with_the_hole_e": [-0.72, -0.01], "species'_gain_of_bader_electrons_with_the_hole": 0.17, "range_of_the_like_atoms'_initial-state_shifts_from_this_one_eV": [0.0, 0.16], "correction_for_the_hole's_images_already_included_eV": 3.36}}, {"line": "Cl 2p3/2", "atom": "Cl3", "which_is": "Cl in SiCl4, bonded to Si", "atoms_like_it_with_itself": 2, "bond_lengths_ang": {"Si": [2.06]}, "height_over_the_clean_face's_outermost_heavy_atom_ang": 2.7, "binding_energy_eV": {"r²SCAN": 204.93, "HSE06": 204.96, "PBEsol": 204.89}, "shifts": [{"from": "free SiCl4's Cl bonded to Si", "eV": {"r²SCAN": -1.79, "HSE06": -1.76, "PBEsol": -1.8}, "initial-state_part_in_r²SCAN_eV": -0.56, "final-state_part_in_r²SCAN_eV": -1.23}], "in_r²SCAN": {"bader_charge_without_and_with_the_hole_e": [-0.73, 0.02], "species'_gain_of_bader_electrons_with_the_hole": 0.15, "range_of_the_like_atoms'_initial-state_shifts_from_this_one_eV": [0.0, 0.2], "correction_for_the_hole's_images_already_included_eV": 3.55}}, {"line": "Hf 4f7/2", "atom": "Hf4", "which_is": "surface Hf bonded to 6 O, and to Cl of the species", "atoms_like_it_with_itself": 1, "bond_lengths_ang": {"O": [1.96, 2.07, 2.1, 2.15, 2.18, 2.26], "species Cl": [2.83]}, "height_over_the_clean_face's_outermost_heavy_atom_ang": -1.1, "binding_energy_eV": {"r²SCAN": 21.4, "HSE06": 21.4, "PBEsol": 21.01}, "shifts": [{"from": "the substrate's own line", "eV": {"r²SCAN": 0.01, "HSE06": 0.01, "PBEsol": 0.01}, "initial-state_part_in_r²SCAN_eV": -0.14, "final-state_part_in_r²SCAN_eV": 0.15}], "in_r²SCAN": {"bader_charge_without_and_with_the_hole_e": [2.62, 2.76], "correction_for_the_hole's_images_already_included_eV": 3.05}}, {"line": "Hf 4f7/2", "atom": "Hf5", "which_is": "surface Hf bonded to 6 O, and to Cl of the species", "atoms_like_it_with_itself": 1, "bond_lengths_ang": {"O": [2.04, 2.08, 2.08, 2.12, 2.18, 2.22], "species Cl": [2.73]}, "height_over_the_clean_face's_outermost_heavy_atom_ang": -1.1, "binding_energy_eV": {"r²SCAN": 21.88, "HSE06": 21.91, "PBEsol": 21.45}, "shifts": [{"from": "the substrate's own line", "eV": {"r²SCAN": 0.49, "HSE06": 0.52, "PBEsol": 0.45}, "initial-state_part_in_r²SCAN_eV": 0.38, "final-state_part_in_r²SCAN_eV": 0.11}], "in_r²SCAN": {"bader_charge_without_and_with_the_hole_e": [2.65, 2.78], "correction_for_the_hole's_images_already_included_eV": 3.07}}, {"line": "O 1s", "atom": "O6", "which_is": "surface O bonded to 2 Hf, and to Si of the species", "atoms_like_it_with_itself": 1, "bond_lengths_ang": {"Hf": [2.18, 2.19], "species Si": [1.64]}, "height_over_the_clean_face's_outermost_heavy_atom_ang": -0.1, "binding_energy_eV": {"r²SCAN": 536.53, "HSE06": 536.56, "PBEsol": 536.56}, "shifts": [{"from": "the substrate's own line", "eV": {"r²SCAN": 1.23, "HSE06": 1.25, "PBEsol": 1.16}, "initial-state_part_in_r²SCAN_eV": 0.71, "final-state_part_in_r²SCAN_eV": 0.52}], "in_r²SCAN": {"bader_charge_without_and_with_the_hole_e": [-1.49, -0.89], "correction_for_the_hole's_images_already_included_eV": 3.21}}], "agreement_of_the_functionals": {"shifts_whose_sign_they_agree_on": 5, "shifts_whose_sign_they_disagree_on": 0, "other_shifts_within_0.1_eV_of_zero_in_one_or_more": 1, "their_mean_span": "0.06 eV, or 4% of the shifts' mean size"}, "clean_face's_top_atoms'_binding_energies_in_r²SCAN_eV": ["O bonded to H and 2 Hf, 0.0 Å deep: 536.45", "Hf bonded to 6 O, 1.2 Å deep: 21.38", "Hf bonded to 7 O, 1.5 Å deep: 21.54", "O bonded to 2 Hf, 0.3 Å deep: 534.67", "O bonded to 3 Hf, 1.7 Å deep: 535.20", "O bonded to 4 Hf, 2.8 Å deep: 535.68", "O bonded to H and 2 Hf, 0.7 Å deep: 536.60"], "structure": {"about": "In Å, with z along the outward normal. The atoms with lines are numbered, and the rest of the species and the slab's nearest atoms follow.", "cell_ang": [[10.179, 0.0, 0.0], [0.0, 10.368, 0.0], [0.0, 0.0, 24.0]], "atoms": ["Si1 0.00 0.00 0.00", "Cl2 -2.34 0.12 -0.20", "Cl3 -0.23 -1.68 1.17", "Hf4 -3.39 -0.92 -2.61", "Hf5 1.73 -0.95 -2.63", "O6 0.08 0.07 -1.64", "Cl 2.27 -0.21 -0.05", "Cl 0.03 1.71 1.15", "O -4.90 0.07 -1.83", "O 2.90 0.61 -3.25", "O -2.15 0.59 -3.30", "O 1.18 -2.37 -4.04", "O 3.53 -1.94 -2.34", "O -3.92 -2.38 -4.03", "O 0.84 -2.56 -1.56", "O -4.30 -2.50 -1.48", "O -1.64 -2.17 -2.22", "Hf -0.45 1.66 -3.05", "O 0.61 0.12 -4.22", "H 0.85 2.56 -0.74", "O -4.43 0.13 -4.33", "H -1.24 -1.90 -1.39", "H -3.68 2.03 -0.99", "H 4.13 -1.30 -1.87", "O 0.95 2.56 -1.70", "H -3.80 -3.13 -0.95", "H 1.20 -3.05 -0.82", "Hf -5.49 1.59 -2.97", "Hf -5.42 -3.59 -2.98", "O -4.18 2.62 -1.56", "Hf 2.23 1.22 -5.22", "Hf -0.34 -3.65 -3.01"]}, "run_times": ["the ground state of a slab in VASP, in PBEsol and then r²SCAN and then HSE06, with its answer to a field (125 atoms): 2,313 s on 16 vCPUs (Intel Xeon).", "a core hole of a slab in VASP, in PBEsol and then r²SCAN and then HSE06, 6 runs (125 atoms): 961 to 2,057 s each on 16 vCPUs (AMD EPYC, Intel Xeon)."]}